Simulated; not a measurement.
{"material": "amorphous SiO₂/largely crystalline HfO₂ with an oxide layer of 50% Sr and 50% Ta", "family": "dipole layers between amorphous silica and largely crystalline hafnia", "design": {"dopant": "Ta", "codopant": "Sr", "share": 50}, "added_cations_1e14_per_cm2": {"Sr": 3.63, "Ta": 3.63}, "method": "Learned potentials made this structure. NEP89 quenched the two films, and PET-MAD relaxed them, and then, with every mass set to 25 u, melted the middle of the stack at 5000 K, held it at 3200 K for 4.5 ps, cooled it to 1400 K in 9 ps and then to 100 K, and relaxed it. r²SCAN at 500 eV (PAW, Γ point, dipole correction) then relaxed it for up to 12 steps, towards 0.12 eV/Å. Atoms tagged 0 stayed where the potentials put them, and those tagged 2 moved as one body. The undoped stacks' and crystalline oxides' values were calculated beforehand in the DFT code, with the same PAW files. A threshold shift is the vacuum step of a blank, which is the same stack with a layer of HfO₂, less this stack's.", "check_against_measurements": "This method missed its check: for six elements, differences between mean shifts were 0.32 V off, where 0.25 was allowed and predicting no change gives 0.44. That supports a large change's direction, and not its size. The other quantities are unchecked. Measured with Sr alone, in other stacks: the most negative of five caps of unknown dose (Kirsch et al., Applied Physics Letters, 2008), whose shifts were 0.25 to 0.6 V in size (Sivasubramani et al., VLSI Symposium 2007).", "limits": "There is no silicon channel, gate metal or fixed charge, and the layer was put at the interface by hand. The potentials have no explicit long-range electrostatics. PET-MAD's energies favour large dipoles more than r²SCAN's do, so it probably exaggerates differences between layers. The slab's free faces can set its gap. The melt's height is fixed by an assumed volume for each oxide, which the added thickness mostly repeats.", "note": "This is one small glass. Its step scatters from glass to glass by 0.6 to 1.2 V, depending on the layer, so only the mean of many is a prediction. A state's shares are as the DFT code divides it among the atoms, and another division would give other shares.", "zero_of_the_shifts": "The blank only adds HfO₂ to HfO₂, which should shift nothing, yet its vacuum step lies 0.26 ± 0.05 V from that of the stack with no layer, for an unknown cause. So the zero of these shifts is unsure by about that much, and those from the blank were mostly more negative than the measured ones.", "threshold_shift_of_all_cells_V": {"mean": -0.627, "standard_error": 0.074, "cells": 128, "mean_from_the_stack_with_no_layer": -0.362}, "r2SCAN": {"vacuum_step_hafnia_less_silica_eV": -2.706, "slab_gap_eV": 2.67, "highest_filled_state_shares": {"O": 0.94, "Si": 0.04, "Hf": 0.0, "Ta": 0.0, "Sr": 0.02}, "lowest_empty_state_shares": {"O": 0.37, "Si": 0.0, "Hf": 0.16, "Ta": 0.47, "Sr": 0.0}, "threshold_shift_V": 1.477, "largest_force_left_eV_per_angstrom": 0.08, "dopants": {"Sr": {"effective_coordination_number": 4.37, "oxygen_bond_angstrom": 2.467, "share_of_its_oxygens_on_Si": 0.69, "share_of_its_oxygens_on_Hf": 0.25}, "Ta": {"effective_coordination_number": 4.7, "oxygen_bond_angstrom": 1.914, "share_of_its_oxygens_on_Si": 0.11, "share_of_its_oxygens_on_Hf": 0.67}}, "Si_O_Si_bridges": 42, "oxygens_on_one_Si": 12, "O_O_bonds": 0}, "structure_from_the_learned_potentials": {"cell_angstrom": [10.5, 10.5, 29.0], "elements": "O Si O O Si Si O O O O O Si O Si O Si O O Si O O O O Si Si O Si O Si O Si O O O Si Si O O Si O O O Si O Si O Si Si Si O O O Si Si O O O Si O O O O O O O Si O O O O O O O O O Hf Hf O O O O O O O O Hf O O O O O O O Hf O O O O O O Hf Hf O O O O Hf O Hf Hf O O O Hf Hf O O O O Hf O O O Hf O Hf O O O Hf Hf Hf O Hf O Hf O Hf Hf Hf Hf O O Hf Ta Sr O Sr O O O O O O O Sr O O O Sr O O O Ta Ta Ta", "tags": "1000001100100110001011011011110010101011100100010011000011100010000010102122111222221221122212122111122111111221111212211121222222222211112211111111111111111111111111", "positions_angstrom": [[8.261, 9.433, 9.407], [5.124, 1.172, 6.026], [5.323, 3.706, 8.364], [8.865, 1.651, 5.729], [7.66, 2.62, 6.248], [10.136, 1.412, 6.699], [7.46, 1.194, 12.916], [3.854, 0.42, 10.066], [8.237, 4.099, 5.996], [4.528, 6.225, 8.37], [8.701, 0.715, 15.168], [8.641, 9.618, 7.856], [7.549, 8.554, 5.005], [4.608, 1.449, 10.973], [3.695, 2.704, 11.429], [0.167, 6.698, 8.39], [8.772, 8.165, 7.154], [3.753, 8.69, 8.831], [2.876, 9.989, 9.201], [9.89, 0.076, 7.578], [9.542, 3.692, 10.103], [4.951, 0.815, 12.425], [0.75, 8.021, 7.594], [9.876, 7.792, 11.299], [0.545, 0.085, 11.026], [2.434, 0.303, 7.89], [7.321, 8.59, 10.426], [8.236, 7.523, 11.218], [3.609, 4.9, 15.564], [3.397, 4.611, 9.852], [5.025, 7.752, 8.415], [9.002, 6.321, 5.186], [5.947, 1.908, 10.146], [10.246, 2.674, 7.728], [7.968, 1.848, 14.291], [6.013, 2.256, 8.561], [1.597, 9.694, 10.101], [3.163, 4.462, 6.967], [10.421, 2.602, 9.403], [2.114, 4.884, 16.262], [6.638, 9.562, 11.528], [3.552, 1.296, 5.646], [1.809, 5.321, 6.665], [3.928, 3.455, 14.791], [9.44, 5.14, 6.214], [1.423, 5.681, 8.218], [2.34, 0.419, 6.28], [2.449, 3.621, 10.749], [8.935, 7.883, 5.546], [7.305, 10.165, 7.132], [1.235, 0.808, 12.255], [1.861, 4.321, 12.045], [4.047, 4.688, 8.359], [1.264, 8.144, 6.045], [5.156, 1.198, 7.664], [0.493, 4.634, 5.944], [6.146, 7.865, 9.583], [6.34, 0.031, 12.757], [10.216, 1.1, 10.038], [9.471, 5.82, 7.692], [0.996, 1.225, 5.874], [10.416, 8.448, 5.141], [0.061, 6.953, 12.44], [2.024, 6.709, 5.798], [6.22, 2.295, 5.536], [6.49, 9.203, 6.083], [7.465, 2.416, 7.852], [5.609, 8.139, 6.939], [10.368, 7.156, 9.871], [2.268, 9.375, 5.758], [1.55, 2.834, 9.691], [5.518, 10.246, 5.349], [4.496, 4.895, 23.945], [9.494, 5.615, 14.65], [6.981, 10.144, 22.178], [8.456, 3.144, 23.565], [9.648, 6.506, 19.801], [10.356, 8.4, 20.238], [6.061, 3.168, 18.417], [1.731, 3.141, 22.179], [4.499, 8.393, 23.942], [6.978, 3.145, 22.182], [9.703, 3.153, 21.977], [4.499, 1.394, 23.942], [8.388, 4.642, 19.619], [5.866, 4.895, 22.472], [4.456, 10.146, 21.985], [4.306, 0.952, 15.656], [8.409, 1.585, 20.291], [1.731, 6.641, 22.181], [2.056, 1.389, 23.992], [9.751, 1.396, 23.931], [0.456, 1.319, 20.183], [0.618, 4.891, 22.464], [0.704, 3.222, 18.372], [7.31, 8.395, 23.993], [2.056, 4.889, 23.994], [8.682, 2.337, 17.942], [6.816, 2.692, 15.143], [5.697, 1.385, 20.221], [1.892, 1.525, 18.398], [0.621, 8.39, 22.462], [4.452, 6.646, 21.987], [4.786, 4.716, 16.692], [6.832, 8.784, 16.619], [3.088, 4.795, 19.642], [6.544, 8.429, 18.543], [1.241, 1.482, 16.369], [4.059, 6.636, 19.911], [0.621, 1.39, 22.461], [7.312, 1.393, 23.992], [5.554, 8.486, 20.374], [3.548, 2.59, 17.904], [9.606, 10.239, 19.881], [4.363, 3.131, 19.799], [2.056, 8.392, 23.993], [2.316, 10.042, 18.42], [6.98, 6.644, 22.183], [1.734, 10.142, 22.176], [5.116, 2.662, 16.39], [7.89, 7.014, 18.983], [0.384, 4.887, 20.354], [9.749, 4.896, 23.938], [9.725, 3.166, 19.826], [9.751, 8.393, 23.933], [8.457, 6.642, 23.566], [4.451, 3.149, 21.987], [9.704, 6.645, 21.977], [7.309, 4.894, 23.995], [3.202, 3.14, 23.571], [8.457, 10.142, 23.563], [5.868, 1.393, 22.471], [9.707, 10.145, 21.977], [3.203, 10.14, 23.568], [10.166, 10.386, 17.983], [6.768, 5.203, 18.487], [3.144, 1.429, 20.078], [1.624, 5.079, 18.176], [3.203, 6.64, 23.571], [5.869, 8.394, 22.47], [3.911, 9.947, 19.977], [5.556, 4.899, 20.309], [1.302, 8.492, 16.17], [9.833, 1.226, 16.672], [7.1, 1.458, 18.867], [1.124, 6.739, 14.509], [7.673, 10.058, 19.11], [2.464, 1.602, 14.022], [6.834, 5.194, 13.576], [8.99, 3.1, 14.089], [4.74, 9.509, 18.118], [0.099, 6.257, 18.113], [3.572, 6.045, 14.456], [6.311, 0.909, 17.171], [2.786, 6.902, 18.111], [4.617, 4.917, 12.631], [3.988, 8.699, 15.813], [2.976, 8.285, 20.321], [6.116, 9.832, 14.194], [9.914, 4.626, 12.128], [10.031, 9.387, 11.498], [5.409, 6.718, 18.413], [7.53, 5.049, 16.686], [7.978, 4.68, 14.887], [2.708, 8.575, 17.234], [5.449, 9.893, 15.973]]}, "structure_after_r2SCAN": {"cell_angstrom": [10.5, 10.5, 29.0], "elements": "O Si O O Si Si O O O O O Si O Si O Si O O Si O O O O Si Si O Si O Si O Si O O O Si Si O O Si O O O Si O Si O Si Si Si O O O Si Si O O O Si O O O O O O O Si O O O O O O O O O Hf Hf O O O O O O O O Hf O O O O O O O Hf O O O O O O Hf Hf O O O O Hf O Hf Hf O O O Hf Hf O O O O Hf O O O Hf O Hf O O O Hf Hf Hf O Hf O Hf O Hf Hf Hf Hf O O Hf Ta Sr O Sr O O O O O O O Sr O O O Sr O O O Ta Ta Ta", "tags": "1000001100100110001011011011110010101011100100010011000011100010000010102122111222221221122212122111122111111221111212211121222222222211112211111111111111111111111111", "positions_angstrom": [[8.282, 9.418, 9.408], [5.124, 1.172, 6.026], [5.323, 3.706, 8.364], [8.865, 1.651, 5.729], [7.66, 2.62, 6.248], [10.136, 1.412, 6.699], [7.575, 1.033, 13.015], [3.869, 0.378, 10.107], [8.237, 4.099, 5.996], [4.528, 6.225, 8.37], [8.91, 0.772, 15.3], [8.641, 9.618, 7.856], [7.549, 8.554, 5.005], [4.645, 1.424, 10.976], [3.695, 2.657, 11.421], [0.167, 6.698, 8.39], [8.772, 8.165, 7.154], [3.753, 8.69, 8.831], [2.878, 9.989, 9.199], [9.89, 0.076, 7.578], [9.559, 3.688, 10.09], [5.036, 0.816, 12.438], [0.75, 8.021, 7.594], [9.893, 7.781, 11.307], [0.524, 0.076, 11.002], [2.434, 0.303, 7.89], [7.342, 8.563, 10.405], [8.252, 7.504, 11.22], [3.539, 4.661, 15.516], [3.388, 4.576, 9.844], [5.025, 7.752, 8.415], [9.002, 6.321, 5.186], [5.969, 1.888, 10.144], [10.246, 2.674, 7.728], [8.066, 1.766, 14.356], [6.013, 2.256, 8.561], [1.595, 9.694, 10.098], [3.163, 4.462, 6.967], [10.416, 2.582, 9.391], [2.041, 4.568, 16.213], [6.649, 9.541, 11.493], [3.552, 1.296, 5.646], [1.809, 5.321, 6.665], [3.934, 3.251, 14.733], [9.44, 5.14, 6.214], [1.423, 5.681, 8.218], [2.34, 0.419, 6.28], [2.448, 3.564, 10.725], [8.935, 7.883, 5.546], [7.305, 10.165, 7.132], [1.211, 0.816, 12.223], [1.864, 4.298, 12.006], [4.047, 4.688, 8.359], [1.264, 8.144, 6.045], [5.156, 1.198, 7.664], [0.493, 4.634, 5.944], [6.154, 7.851, 9.577], [6.393, -0.039, 12.758], [10.183, 1.084, 10.024], [9.471, 5.82, 7.692], [0.996, 1.225, 5.874], [10.416, 8.448, 5.141], [0.103, 6.946, 12.439], [2.024, 6.709, 5.798], [6.22, 2.295, 5.536], [6.49, 9.203, 6.083], [7.465, 2.416, 7.852], [5.609, 8.139, 6.939], [10.377, 7.148, 9.878], [2.268, 9.375, 5.758], [1.553, 2.768, 9.678], [5.518, 10.246, 5.349], [4.671, 4.656, 23.89], [9.323, 5.619, 14.549], [7.155, 9.905, 22.123], [8.63, 2.906, 23.51], [9.813, 6.287, 19.743], [10.506, 8.196, 20.142], [6.133, 2.962, 18.379], [1.906, 2.902, 22.124], [4.673, 8.154, 23.887], [7.152, 2.907, 22.127], [9.878, 2.914, 21.922], [4.674, 1.155, 23.887], [8.539, 4.475, 19.721], [6.04, 4.656, 22.417], [4.631, 9.908, 21.93], [4.403, 0.745, 15.629], [8.562, 1.313, 20.234], [1.906, 6.402, 22.126], [2.231, 1.15, 23.937], [9.925, 1.158, 23.876], [0.633, 1.14, 20.229], [0.792, 4.653, 22.409], [0.696, 2.915, 18.215], [7.485, 8.157, 23.938], [2.23, 4.65, 23.939], [8.68, 2.332, 17.97], [6.855, 2.556, 15.161], [5.865, 1.142, 20.162], [1.986, 1.203, 18.395], [0.795, 8.152, 22.407], [4.627, 6.408, 21.932], [4.689, 4.506, 16.668], [6.923, 8.556, 16.524], [3.223, 4.515, 19.635], [6.726, 8.207, 18.451], [1.512, 1.329, 16.286], [4.222, 6.338, 19.847], [0.796, 1.152, 22.406], [7.486, 1.155, 23.937], [5.768, 8.291, 20.315], [3.621, 2.348, 17.902], [9.771, 10.059, 19.811], [4.484, 2.857, 19.747], [2.231, 8.154, 23.938], [2.464, 9.763, 18.417], [7.154, 6.405, 22.128], [1.908, 9.903, 22.121], [5.124, 2.496, 16.35], [8.082, 6.804, 18.9], [0.567, 4.621, 20.271], [9.924, 4.658, 23.883], [9.822, 2.929, 19.796], [9.926, 8.154, 23.878], [8.631, 6.404, 23.511], [4.626, 2.911, 21.932], [9.878, 6.407, 21.922], [7.484, 4.655, 23.94], [3.376, 2.902, 23.516], [8.632, 9.904, 23.508], [6.043, 1.155, 22.416], [9.881, 9.906, 21.922], [3.378, 9.902, 23.513], [10.438, 10.656, 18.003], [6.955, 4.97, 18.532], [3.294, 1.15, 20.049], [1.748, 4.778, 18.159], [3.378, 6.402, 23.516], [6.044, 8.156, 22.415], [4.098, 9.69, 19.93], [5.696, 4.664, 20.28], [1.365, 8.238, 16.305], [10.116, 1.512, 16.654], [7.23, 1.25, 18.762], [1.016, 6.6, 14.567], [7.908, 9.834, 18.944], [2.62, 1.344, 13.941], [6.627, 5.081, 13.614], [8.995, 3.079, 14.071], [4.881, 9.246, 18.062], [0.243, 5.983, 18.064], [3.445, 5.87, 14.485], [6.397, 0.678, 17.136], [2.939, 6.558, 18.067], [4.466, 4.976, 12.551], [4.042, 8.477, 15.773], [3.172, 8.012, 20.241], [6.134, 9.66, 14.135], [9.936, 4.612, 12.101], [10.029, 9.376, 11.502], [5.592, 6.474, 18.385], [7.539, 4.862, 16.683], [7.871, 4.601, 14.833], [2.847, 8.274, 17.248], [5.512, 9.673, 15.933]]}, "run_times": ["melt and quench of 2 cells with the learned potential PET-MAD, 64 runs (166 atoms): 3,141 to 6,192 s each on 4 vCPUs (AMD EPYC).", "r²SCAN relaxation, 128 runs (166 atoms): 117 to 1,399 s each on 16 vCPUs (AMD EPYC, Intel Xeon).", "HSE06 single point, 4 runs (166 atoms): 472 to 750 s each on 16 vCPUs (AMD EPYC, Intel Xeon)."]}